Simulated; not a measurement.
{"formula": "RhAsS", "space_group": "Pca2_1", "property": "quasiparticle band gap", "method": {"name": "G₀W₀ from r²SCAN with the DFT code's correction for the incomplete basis, without phonons or spin–orbit coupling, but for the values that name the coupling", "program": "The DFT code, with the basis correction from", "known_error": "In our tests on 13 compounds of Ru, Pd, Os, Ir or Pt, G₀W₀ from r²SCAN with the basis correction and the self-energy's diagonal alone missed 8 measured band gaps by 0.1 eV on average (by 13% in the median) and by 0.3 at worst, and was too wide in 5 and too narrow in 3. It lay from 0.12 eV below to 0.54 eV above the 5 measured optical gaps, which excitons can lower, and differed from them by 10% in the median. Spin–orbit coupling was included in those tests. No compound of Rh was in those tests."}, "notes": ["For the gap with spin–orbit coupling, each band edge is moved as the coupling moves it in r²SCAN.", "Coordinates of k are in the reciprocal axes of the conventional cell."], "structure": {"cell": {"a": 5.808, "b": 5.818, "c": 5.8}, "sites": [["Rh", "4a", 0.0001, 0.2469, 0], ["As", "4a", 0.1145, 0.6339, 0.1146], ["S", "4a", 0.1133, 0.1366, 0.3875]], "relaxed_in": "r²SCAN", "starting_structure": "a calculated one from the Open Quantum Materials Database"}, "values": {"band_gap_eV": 1.64, "gap_type": "indirect", "valence_top_at": "near k = (0.4, 0.4, 0)", "conduction_bottom_at": "near k = (0.4, 0.5, 0.4)", "least_direct_gap_eV": 2.05, "least_direct_gap_at": "near k = (0.38, 0.35, 0.16)", "numerical_error_eV": 0.25, "quasiparticle_weight_at_valence_top": 0.78, "quasiparticle_weight_at_conduction_bottom": 0.76, "gap_between_the_same_states_in_r²SCAN_eV": 1.36, "gap_between_the_same_states_with_bare_exchange_eV": 6.4, "band_gap_with_spin_orbit_eV": 1.62, "least_direct_gap_with_spin_orbit_eV": 2.04}, "measured": ["Measured on RhAsS (phase not stated): band gap 1.2 eV."], "ground_state": {"method": "r²SCAN", "program": "dft", "energy_above_hull_meV_per_atom": 0, "band_gap_eV": 1.36, "magnetic_order": "none"}, "notes_on_the_results": {"notes": ["On 90 k-points, with the screening and the empty bands cut off at 100 eV, G₀W₀'s gap is an unconverged 2.00 eV between the final edge states. Extrapolating the mesh, from 32 and 90 points, changes that by 0.00 eV. The DFT code's own correction for the incomplete basis, taken from two further runs on that finer mesh, one without it and one with it and with the program's own choice of bands and screening cutoff, changes it by −0.35 eV. An edge lies between the mesh's points, where the correction is interpolated. The numerical error is about ±0.25 eV, mostly from the basis. The basis's share of that error isn't measured for this crystal, but is taken as 40% of the correction, and at least 0.25 eV.", "The compact d levels of Rh converge very slowly with the basis in GW, so where they form a band edge, the gap rests on the DFT code's correction for that basis, and may be off by a few tenths of an eV. Its accuracy isn't established for Rh, where the error may be larger.", "Spin–orbit coupling changes r²SCAN's gap by under 0.02 eV.", "As is usual, this G₀W₀ takes only the self-energy's diagonal, and linearises the quasiparticle equation. The weights Z are from the runs without the basis correction.", "The DFT code gives the quasiparticle levels and their correction for the basis, and our own scripts extrapolate them in k-points and interpolate them onto a denser mesh of k-points."]}, "run_times": {"this_property": ["G₀W₀@r²SCAN quasiparticle energies with their ground state (12 atoms, 32 k-points, 521 bands, 100 eV screening cutoff): 71 s on 4 vCPUs (AMD EPYC).", "G₀W₀@r²SCAN quasiparticle energies with their ground state (12 atoms, 90 k-points, 521 bands, 100 eV screening cutoff): 68 s on 16 vCPUs (AMD EPYC).", "r²SCAN single point with band energies, 2 runs (12 atoms, 54 k-points): 14 s (bands at 2 k-points) and 24 s (bands at 25 k-points) on 4 vCPUs.", "G₀W₀@r²SCAN quasiparticle energies without the basis correction, with their ground state (12 atoms, 90 k-points, 521 bands, 100 eV screening cutoff): 4.3 min on 4 vCPUs (Intel Xeon).", "G₀W₀@r²SCAN quasiparticle energies with the basis correction, with their ground state (12 atoms, 90 k-points, 353 bands, 100 eV screening cutoff): 6.5 min on 4 vCPUs (Intel Xeon).", "r²SCAN+SOC single point with band energies (12 atoms, 54 k-points, with a search for the band edges over many further k-points): 20 s on 16 vCPUs (AMD EPYC).", "Together these used 74 vCPU-minutes."]}}